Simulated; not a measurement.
{"formula": "Na3Mg2TcO6", "space_group": "C2/m", "property": "Bader charges", "method": {"name": "r²SCAN, with Bader's analysis of the density", "program": "our DFT code", "known_error": "In our tests on over 100 crystals, our DFT code's and VASP's mean charges of an element differed by 0.01 e in the median, and by about 0.3 e at most, in perchlorates, where our DFT code's match a calculation with all the electrons."}, "notes": ["Sites are numbered by element in the order of the structure's list, and are given only where an element's atoms differ by 0.05 e or more.", "A range is over the atoms of one site, which the magnetic order or its distortion makes unlike.", "A Bader charge is not an oxidation state: in a salt it's usually smaller, and in an alloy it also counts how the atoms share the space.", "Our own script averages the atoms' charges, and gives any maximum of the density on a bond between two like atoms of a non-metal or metalloid to those atoms.", "The remaining notes are on the crystal's structure and ground state.", "r²SCAN can choose the wrong magnetic order, or give one to a crystal that really has none."], "caution": "The crystal's structure or ground state is in some doubt; see the notes after the results.", "structure": {"cell": {"a": 5.257, "b": 9.167, "c": 5.605, "beta": 108.27}, "sites": [["Na", "2a", 0, 0, 0], ["Na", "4g", 0, 0.3292, 0], ["Mg", "4h", 0, 0.1681, 0.5], ["Tc", "2d", 0, 0.5, 0.5], ["O", "4i", 0.2543, 0, 0.7003], ["O", "8j", 0.2265, 0.3411, 0.7042]], "relaxed_in": "r²SCAN", "starting_structure": "a calculated one from the Alexandria database"}, "values": {"mean_charges_e": {"Na": 0.86, "Mg": 1.75, "Tc": 2.29, "O": -1.39}, "charges_of_unlike_sites_e": {"O1": -1.37, "O2": {"from": -1.43, "to": -1.38}}, "mean_basin_volumes_Å3": {"Na": 7.6, "Mg": 4.6, "Tc": 9.8, "O": 14.4}}, "ground_state": {"method": "r²SCAN", "program": "our DFT code", "energy_above_hull_meV_per_atom": 1, "magnetic_order": "ferromagnetic"}, "notes_on_the_results": {"notes": ["The remaining notes are on the crystal's structure and ground state.", "A distortion to a lower symmetry strains the crystal by up to 0.6% and shifts atoms by up to 0.03 Å, which is averaged out in the structure that is given.", "Without a U, the gap in r²SCAN of a compound with moments on an open d shell can be several times too narrow."]}, "run_times": {"this_property": ["Our DFT code, r²SCAN single point with Bader charges (24 atoms, 168 k-points, spin-polarised): 44 s on 16 vCPUs (AMD EPYC)."]}}